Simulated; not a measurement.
{"formula": "Ba3YInS6", "space_group": "R-3c", "property": "electronic permittivity and Born charges", "method": {"name": "HSE06 perturbation theory, with the ions held, on the structure from r²SCAN+rVV10", "program": "dft", "known_error": "In our tests of HSE06 on 19 crystals without moments, the electronic permittivity was typically 2% from the measured one, and at worst 35% too low."}, "notes": ["The indices and the reflectance, at normal incidence, hold well below the gap and above the vibrations, and the polarisability is by Clausius and Mossotti's relation. A single permittivity is a mean over directions, and the single index and the reflectance follow from the mean electronic permittivity. The principal indices are listed lowest first, and the birefringence is their spread.", "Tensors have x along a and y in the plane of a and b, and a Born tensor is that of the atom at its site's listed position, with a row for each direction of the field.", "The structure's stability wasn't tested in HSE06.", "The remaining notes are on the crystal's structure and ground state.", "The gap in r²SCAN+rVV10 is typically 20 to 30% too narrow, by our tests."], "values": {"electronic_permittivity": 5.23, "refractive_index": 2.29, "principal_refractive_indices": [2.253, 2.253, 2.355], "birefringence": 0.102, "reflectance_below_the_gap": 0.153, "electronic_polarisability_Å3_per_formula_unit": 40.7, "electronic_permittivity_tensor": [[5.08, 0, 0], [0, 5.08, 0], [0, 0, 5.55]], "born_charges_e": [{"site": "Ba", "mean": 2.78, "tensor": [[2.84, 0, 0], [0, 3.07, 0.38], [0, 0.2, 2.44]]}, {"site": "Y", "mean": 3.43, "tensor": [[2.45, 0, 0], [0, 2.45, 0], [0, 0, 5.4]]}, {"site": "In", "mean": 3.36, "tensor": [[3.07, 0.08, 0], [-0.08, 3.07, 0], [0, 0, 3.92]]}, {"site": "S", "mean": -2.52, "tensor": [[-2.16, 0.41, -0.06], [0.3, -2.63, 0.02], [-0.04, -0.04, -2.77]]}]}, "structure": {"cell": {"a": 12.099, "c": 13.781}, "sites": [["Ba", "18e", 0.3812, 0, 0.25], ["Y", "6a", 0, 0, 0.25], ["In", "6b", 0, 0, 0], ["S", "36f", 0.0277, 0.1836, 0.3826]], "relaxed_in": "r²SCAN+rVV10", "starting_structure": "a guess, made by putting other elements into another crystal's structure, and relaxing or resizing it with learned potentials"}, "ground_state": {"method": "r²SCAN+rVV10", "program": "dft", "energy_above_hull_meV_per_atom": 0, "magnetic_order": "none"}, "run_times": {"this_property": ["HSE06 single point (22 atoms, 2×2×2 k-mesh): 11 s on 16 vCPUs (AMD EPYC).", "HSE06 DFPT permittivity and Born charges with their ground state (22 atoms, 2×2×2 k-mesh, further k-points of its own for the field's response): 30 s on 32 vCPUs (AMD EPYC).", "Together these used 19 vCPU-minutes."]}}